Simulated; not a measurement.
{"formula": "BaIn2O4", "space_group": "P2_1/c", "property": "point defect", "of": {"defect": "Sn on In's site", "site": ["In", "4e", 0.0821, 0.2433, 0.1864]}, "method": {"name": "r²SCAN supercell at one k-point, searched from several starting structures in PBEsol, corrected for its size, and set against HSE06's band edges, with the energies of the states that are stable or nearly so from a larger supercell of 224 atoms", "program": "VASP 6.6.1, with our DFT code for the band edges and the permittivity, and pydefect 0.10.1 for the correction", "known_error": "Twenty donors' levels were 0.15 eV from measured ones on average, but the seven deeper than 0.1 eV were 0.4 off and the worst 1.4; formation energies were 0.5 eV off for Schottky and Frenkel pairs, nearly all in halides, and a like calculation of neutral oxygen vacancies was 0.8 eV off; those tests had no larger supercell."}, "notes": ["Only the nearest neighbours are listed, so longer bonds may be left out. An element's sites are numbered in the order in which the structure lists them. HSE06 often makes so wide a gap too narrow, by a few tenths of an eV or, in the widest, by over 2 eV, so levels may lie further from one edge or both than is given, and one just inside the true gap may be missed. The edges' error also passes into the formation energies of charged states, and of those with a shallow or localised carrier.", "The remaining notes are on the crystal's structure and ground state.", "The gap of an oxide of Zn, Cd, In or tetravalent Sn in r²SCAN is often half the real one."], "caution": "Some of these results are doubtful; see the notes after them.", "values": {"host_band_gap_eV": 2.71, "stable_charges": [1, 0], "transition_levels": [{"charges": "+1/0", "above_valence_band_eV": 2.7, "below_conduction_band_eV": 0.01, "kind": "shallow donor"}], "formation_energy_with_fermi_level_at_valence_band_top_eV": {"+1": -2.2, "0": 0.49}, "formation_energy_with_fermi_level_in_mid_gap_eV": -0.85, "growth_for_these_energies": {"favours_the_defect": "most", "chemical_potentials_from_elements_at_0_K_eV": {"Sn": -0.55, "In": -0.03}, "in_equilibrium_with": ["solid Ba₂In₂O₅ from the Materials Project", "solid InO from Alexandria", "solid Ba₂SnO₄ from the Materials Project"]}}, "structure": {"cell": {"a": 10.424, "b": 5.847, "c": 14.478, "beta": 110.06}, "sites": [["Ba", "4e", 0.0799, 0.2438, 0.4384], ["Ba", "4e", 0.2461, 0.7436, 0.3092], ["In", "4e", 0.0821, 0.2433, 0.1864], ["In", "4e", 0.2729, 0.7496, 0.5701], ["In", "4e", 0.3784, 0.2457, 0.6929], ["In", "4e", 0.4445, 0.2462, 0.4462], ["O", "4e", 0.0089, 0.0175, 0.2677], ["O", "4e", 0.0914, 0.6948, 0.4463], ["O", "4e", 0.1881, 0.0419, 0.6149], ["O", "4e", 0.2155, 0.5069, 0.6543], ["O", "4e", 0.2833, 0.2025, 0.8168], ["O", "4e", 0.367, 0.5755, 0.9803], ["O", "4e", 0.419, 0.0523, 0.065], ["O", "4e", 0.4614, 0.5958, 0.1917]], "relaxed_in": "r²SCAN", "starting_structure": "a calculated one from the Materials Project"}, "ground_state": {"method": "r²SCAN", "program": "our DFT code", "energy_above_hull_meV_per_atom": 20, "magnetic_order": "none"}, "notes_on_the_results": {"notes": ["Charges from +1 to −1 were calculated, in a supercell of 112 atoms whose images lie 11.7 Å apart. There, at one mean-value k-point, away from Γ, VASP relaxed 58 defect structures with PBEsol, and then, with r²SCAN, the best at each charge that the defect held. A relaxation stops, often at its first step in the second functional, once it is predicted to gain under 4 meV more in the first or 8 meV in the second, and that gain is counted. One that runs out of steps may have up to 50 meV left. The size correction (after Kumagai and Oba) uses a static permittivity of 16 to 33 by axis. Each of three sites of In had its own search through the charges. The numbers here are for the site In1, on which the defect costs least in r²SCAN, to within 0.05 eV, at a charge of +1. Of the four sites that In has, only three were calculated.", "Aligned by the mean electrostatic potential, HSE06's valence-band top lies 0.72 eV below r²SCAN's, and its conduction-band bottom 0.16 eV above r²SCAN's, whose gap is 1.83 eV with the supercell's settings. Unless it is said below, a deep level stays put while those edges move, so its depth changes by that edge's shift.", "With r²SCAN, VASP also relaxed the states that are stable or nearly so in a larger supercell, of 224 atoms whose images lie 14.7 Å apart, and corrected them likewise. That changed their energies by 0.00 eV at +1. The results include those changes, while the structures and any other state's energy are the first cell's. Counting from the valence-band top, the first cell alone gave (+1/0) shallow, under 0.01 eV from the conduction-band bottom by a hydrogen-like model.", "The level (+1/0) is shallow: no deeper state of its electron was found by a search that began in PBEsol, and a hydrogen-like model with a calculated band mass of 0.29 free-electron masses binds it by under 0.01 eV.", "At a charge of +1, it has 6 O at 2.01 to 2.21 Å, where In had 6 O at 2.08 to 2.31 Å.", "At a charge of −1 the extra electrons spread widely from each of the search's usual starting structures that settled in PBEsol, whose conduction band lies too low. So four distorted starting structures were relaxed again at a k-point where that band lies 0.71 eV higher. None gave a settled structure with those electrons localised in the gap. A DX centre isn't ruled out.", "The levels on the other sites are only for information, and are from r²SCAN's energies in the first supercell, counted from HSE06's valence-band top. On In2 it costs 0.30 eV more in mid-gap, and has (+1/0) shallow, under 0.01 eV from the conduction-band bottom by a hydrogen-like model. On In4 it costs 0.59 eV more in mid-gap, and has (+1/0) shallow, under 0.01 eV from the conduction-band bottom by a hydrogen-like model.", "O₂ is taken as no richer than at 1000 K and 1 bar, and all else is at 0 K. With the Fermi level less than 2.20 eV above the valence-band top its energy is below zero, so it would form until it had pushed the Fermi level back.", "The remaining notes are on the crystal's structure and ground state.", "The crystal lies 20 meV per atom above another structure of this formula, one from OQMD in space group P2_1/m."]}, "run_times": {"this_property": ["Our DFT code, r²SCAN single point (56 atoms, 12 k-points): 59 s on 4 vCPUs (Intel Xeon Platinum 8124M).", "Our DFT code, HSE06 single point with band energies (56 atoms, 12 k-points, bands at 7 k-points): 13 min on 32 vCPUs (Intel Xeon).", "Our DFT code, r²SCAN single point with band energies (56 atoms, 30 k-points, bands at 4 k-points): 38 s on 4 vCPUs (Intel Xeon 6975P-C).", "Our DFT code, r²SCAN DFPT Γ-point phonons, permittivity and Born charges with their ground state (56 atoms, 18 k-points, further k-points of its own for the field's response): 10 min on 16 vCPUs (AMD EPYC).", "pydefect, finite-size charge corrections, 65 runs: 2 to 4 s each on 4 vCPUs (Intel Xeon), summing to 2.5 min.", "Its runs, timed or not, include those on the perfect crystal, and any on an element, but not those behind its hull of competing phases."]}}